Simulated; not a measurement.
{"formula": "Ta3FeRu4", "space_group": "Pmmm", "property": "relaxed structure and formation energy", "method": {"name": "r²SCAN", "program": "dft", "known_error": "On magnetic metals in our tests, it missed measured formation enthalpies by 0.08 eV per atom and volumes by 2% on average. Its competing phases and elements may have used any of our builds. Put on one zero, their energies agreed within 0.13 meV per atom in nine of ten, but about one magnetic run in fifty ended in another state."}, "notes": ["A learned potential took the relaxation's first steps, and DFT finished it. No distortion of lower symmetry was looked for, except any that an order of spins or orbitals brings, so the crystal may be unstable against one.", "The values with spin–orbit coupling rest on a further run, with no atom moved and the spins started along c. All the others leave it out.", "The hull is built from a list of measured and predicted phases of these elements, in the same method. Most of those were relaxed by a learned potential and then loosely by DFT, which in a few left the potential's cell as it was.", "In our tests the cohesive energies of 22 transition metals missed by 0.4 eV per atom on average, and a compound carries its elements' errors in proportion.", "The states at the Fermi level are averaged over about 0.1 eV.", "A label such as Ta1 counts that element's sites, in the structure's order.", "The formation energy is relative to bcc Ta, ferromagnetic bcc Fe and hcp Ru.", "Our list of phases has no other structure of this formula, so none was compared.", "r²SCAN puts the magnetic metals Cr, Fe and Co too low in energy beside many of their compounds, so one that has been made can seem unstable, most of all where that element is among its competing phases. In our tests, the formation energies of CoSb, Co₂P, Zr₂Co, HfCo₂, FeGe, FeSi and Cr₃Si lay about 0.1 to 0.2 eV per atom above measured ones, but those of Pt's alloys with Cr or Fe (CrPt₃, FePt, FePt₃ and Fe₃Pt) lay about as far below.", "r²SCAN can give a metal moments that are too large, or that the real one lacks, and can choose the wrong order."], "structure": {"cell": {"a": 3.256, "b": 4.297, "c": 8.635}, "sites": [["Ta", "1a", 0, 0, 0], ["Ta", "2r", 0, 0.5, 0.2674], ["Fe", "1c", 0, 0, 0.5], ["Ru", "1f", 0.5, 0.5, 0], ["Ru", "1h", 0.5, 0.5, 0.5], ["Ru", "2s", 0.5, 0, 0.2481]], "relaxed_in": "r²SCAN", "before_relaxation": {"source": "a calculated one from the Alexandria database", "space_group": "Pmmm", "cell": {"a": 3.365, "b": 4.26, "c": 8.583}, "sites": [["Ta", "1a", 0, 0, 0], ["Ta", "2r", 0, 0.5, 0.2707], ["Fe", "1c", 0, 0, 0.5], ["Ru", "1f", 0.5, 0.5, 0], ["Ru", "1h", 0.5, 0.5, 0.5], ["Ru", "2s", 0.5, 0, 0.2488]]}}, "values": {"formation_energy_eV_per_atom": -0.335, "energy_above_hull_meV_per_atom": 35, "cohesive_energy_eV_per_atom": 7.05, "band_gap_eV": 0.0, "states_at_fermi_level_per_eV_per_atom": 0.46, "unenhanced_sommerfeld_coefficient_mJ_per_K2_per_mol_of_atoms": 1.08, "density_g_per_cm3": 13.79, "volume_Å3_per_atom": 15.1, "magnetic_order": "antiferromagnetic", "kind_of_order_is_decided_in_this_method": true, "net_moment_μB_per_formula_unit": 0.0, "formation_energy_with_spin_orbit_eV_per_atom": -0.343, "band_gap_with_spin_orbit_eV": 0.0, "states_at_fermi_level_with_spin_orbit_per_eV_per_atom": 0.46, "dimensions_of_bonding": 3, "is_polar": false, "nearest_neighbours_Å": {"Ta–Ru": 2.59, "Fe–Ru": 2.7}, "neighbours": {"Ta1": "8 Ru (4 at 2.69 and 4 at 2.70 Å) and 6 Ta (4 at 3.15 and 2 at 3.26 Å)", "Ta2": "8 Ru (2 at 2.59, 4 at 2.70 and 2 at 2.82 Å), 2 Fe at 2.94 Å and 4 Ta (2 at 3.15 and 2 at 3.26 Å)", "Fe": "8 Ru (4 at 2.70 and 4 at 2.72 Å) and 4 Ta at 2.94 Å", "Ru1": "8 Ta (4 at 2.70 and 4 at 2.82 Å) and 4 Ru at 3.03 Å", "Ru2": "4 Ta at 2.59 Å, 4 Fe at 2.70 Å and 4 Ru at 3.06 Å", "Ru3": "6 Ta (2 at 2.69 and 4 at 2.70 Å), 2 Fe at 2.72 Å and 4 Ru (2 at 3.03 and 2 at 3.06 Å)"}, "shortest_distances_of_other_pairs_Å": {"Fe–Fe": 3.26}, "lowest_mixture_of_other_formulas": [{"formula": "TaRu", "space_group": "P2/m", "share_of_atoms": 0.5, "formation_energy_eV_per_atom": -0.429, "structure_is_from": "our own calculations"}, {"formula": "TaFeRu2", "space_group": "Fm-3m", "share_of_atoms": 0.5, "formation_energy_eV_per_atom": -0.312, "structure_is_from": "the Materials Project"}], "energy_above_that_mixture_meV_per_atom": 35}, "run_times": {"relaxation_and_ground_state": ["The learned potential PET-OMat, first guess at the structure, which DFT may not use (8 atoms): 10 s on 4 vCPUs (Intel Xeon).", "r²SCAN single point, 8 runs (8 atoms): from 11 s (378 k-points, light settings) to 34 s (384 k-points, spin-polarised, light settings) on 4 vCPUs (AMD EPYC), summing to 2.9 min.", "r²SCAN single point, 12 runs (spin-polarised): from 11 s (16 atoms, 192 k-points, light settings) to 37 s (32 atoms, 96 k-points, light settings) on 16 vCPUs (AMD EPYC), summing to 3.9 min.", "r²SCAN relaxation, 4 runs (spin-polarised): from 16 s (16 atoms, 144 k-points, 5 steps) to 33 s (16 atoms, 352 k-points, 4 steps) on 16 vCPUs (AMD EPYC), summing to 94 s.", "r²SCAN single point with band energies (16 atoms, 352 k-points, bands at 185 k-points, spin-polarised): 36 s on 16 vCPUs (AMD EPYC).", "r²SCAN single point with density of states (16 atoms, 108 k-points, 864-point k-mesh for the density of states, spin-polarised): 34 s on 16 vCPUs (AMD EPYC).", "r²SCAN+SOC single point with density of states (16 atoms, 108 k-points, 864-point k-mesh for the density of states): 1.9 min on 16 vCPUs (Intel Xeon).", "Together these used 2.5 vCPU-hours."]}}